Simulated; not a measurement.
{"formula": "Tl5AcSe4", "space_group": "C2/m", "property": "electric field gradients and quadrupole couplings", "method": {"name": "r²SCAN+rVV10", "program": "dft", "known_error": "In our tests on 74 crystals, 83 quadrupole couplings of various elements lay typically 10% from the measured ones, and within 25% four times in five, though small ones can be far off."}, "notes": ["The gradients are for atoms at rest. Vzz is the tensor's principal value of largest size. A site's number counts its element's sites in the structure's order.", "Spin–orbit coupling is left out, which can move the gradients at and beside Tl. In our tests it moved some heavy elements' by next to nothing, and Bi's in Bi₂Se₃ by over half.", "The remaining notes are on the crystal's structure and ground state.", "Without spin–orbit coupling, a narrow gap in r²SCAN+rVV10 of a compound of Sb, Te, Hg or Tl can be too wide as well as too narrow.", "With spin–orbit coupling a gap in r²SCAN+rVV10 is usually too narrow, so it needn't be nearer the real one than the gap without."], "caution": "Some of these results are doubtful; see the notes after them.", "structure": {"cell": {"a": 19.107, "b": 4.499, "c": 8.506, "beta": 118.01}, "sites": [["Tl", "2a", 0, 0, 0], ["Tl", "4i", 0.2859, 0, 0.1793], ["Tl", "4i", 0.3523, 0, 0.7155], ["Ac", "2c", 0, 0, 0.5], ["Se", "4i", 0.1687, 0, 0.5434], ["Se", "4i", 0.4478, 0, 0.2149]], "relaxed_in": "r²SCAN+rVV10", "starting_structure": "a calculated one from the Alexandria database"}, "values": {"sites": {"Tl1": {"Vzz_1e21_V_per_m2": 18.1, "asymmetry": 0.2}, "Tl2": {"Vzz_1e21_V_per_m2": -10.8, "asymmetry": 0.05}, "Tl3": {"Vzz_1e21_V_per_m2": 5.95, "asymmetry": 0.9}, "Ac": {"Vzz_1e21_V_per_m2": 6.81, "asymmetry": 0.4, "Vzz_axis": "at 59° to its shortest bond (to Se)"}, "Se1": {"Vzz_1e21_V_per_m2": -11.7, "asymmetry": 0.44}, "Se2": {"Vzz_1e21_V_per_m2": 12.2, "asymmetry": 0.05}}}, "ground_state": {"method": "r²SCAN+rVV10", "program": "dft", "energy_above_hull_meV_per_atom": 31, "magnetic_order": "none"}, "notes_on_the_results": {"notes": ["We haven't compared a gradient at Tl1, Tl2, Tl3 and Ac with measurement, so the known error doesn't cover it.", "Where the asymmetry is near 1, Vzz's sign and axis say little."]}, "run_times": {"this_property": ["r²SCAN+rVV10 single point with electric field gradients (10 atoms, 135 k-points): 21 s on 16 vCPUs (Intel Xeon)."]}}